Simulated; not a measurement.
{"defect": "Al in place of Ru", "place": "in the electrode's outer plane at interface 1", "stack": "amorphous Al₂O₃ between Ru(0001) electrodes", "series": ["The electrode's outermost Ru site at interface 1, in a stack of amorphous Al₂O₃ between Ru(0001) electrodes, by what takes it", "Al in place of Ru, in a stack of amorphous Al₂O₃ between Ru(0001) electrodes, by its depth"], "model": "The clean cell has 215 atoms and an area of 95 Å², with sides of 9.8 and 9.8 Å. It repeats the electrode and the oxide with no vacuum, so it's a shorted capacitor with two interfaces, whose outer planes of metal are 18.9 Å apart. The electrode is 5 atomic planes of hcp Ru(0001). It has r²SCAN's lattice. The oxide has its exact formula, with no further oxygen for the electrode. So thin a glass lies partly in layers along the electrodes. The learned potential PET-MAD melted the oxide and cooled it over 19 ps to its bulk's density, with springs that kept the electrode whole and the layers from mixing. r²SCAN took the lowest of 3 such stacks, tried 14 local disturbances on it (none of the last round lowered it by over 0.06 eV), and relaxed its atoms and period. It is one model, and a real interface has many structures. A barrier comes from a straight line through the oxide's inner potentials, extended towards the metal, though in a glass they can bend. ", "method": "Plane-wave PAW DFT, with waves that fade out about a cutoff of 510 eV and end at 561, a shifted 2×2×1 k-mesh and 0.2 eV of Gaussian smearing, extrapolated to none. The meta-GGA r²SCAN relaxed all the atoms. The screened hybrid HSE06, the meta-GGA LAK and the GGA PBEsol are single points on its structures. Each functional's last run had a search for lower electronic states, and a free spin unless a note says otherwise. A hybrid gives the oxide the widest gap of these, and is the least suited to the metal. The learned potential PET-MAD relaxed 11 starts at this site. r²SCAN relaxed 1 of the resulting forms. Before r²SCAN's lowest form was chosen, another learned potential relaxed 64 distortions of the best so far, and r²SCAN relaxed 2 of the new forms that it gave. The lattice is the clean stack's. Every formation energy includes r²SCAN's step to a 4×4×1 mesh, which is −0.04 eV. The oxide's band edges are its bulk's in the same functional, lined up by the potential at its inner atoms. A glass's lie in the tails of its bands. The cell is neutral, so any charge on the defect comes from the electrodes, whose Fermi level sets it. Every value is for this cell's 10.5 × 10¹³ defects per cm², with no correction to a lone defect. Inside the oxide that density favours smaller charges, lowers a positive defect's levels and raises a negative one's. No value has vibrations or temperature.", "known_errors": "Against 10 measured barriers for electrons, in stacks with stoichiometric interfaces, HSE06 was 1.34 eV off on average (42% of their size), mostly too low. That failed our check, as it did no better between like cases than predicting no change. Against 8 measured barriers for electrons, in stacks with oxidised interfaces, HSE06 was 0.80 eV off on average (25% of their size), mostly too low. That failed our check, as it did no better between like cases than predicting no change. A defect's shift of the barrier had the measured sign in 9 of 9 cases in HSE06, as a median over sites, though 7 of those medians were under 0.1 eV. No formation energy or size of a shift was checked. Where this model's barriers differ from a real gate's, a defect inside the oxide can take another charge there, and its energy differs by about its charge times that. In r²SCAN, doubling the cell's area (at one k-point) lowered the formation energies of charged defects inside the oxide by 0.07 to 0.21 eV in HfO₂ (four cases, averaging 3.5% of their mean size) and by 0.4 to 0.5 eV in SiO₂ (three, 23%). It moved two in amorphous Al₂O₃ by −0.1 and +0.7 eV, the second of which had rebuilt the small cell's glass, and two at an interface by up to 0.06 eV. A harder search, from other random starts, agreed within 0.02 eV in 22 of 23 sampled cases, and lowered one O vacancy in a glass by 1.4 eV (23%). Both used only PET-MAD. Further starts from another learned potential lowered 5 of 50 cases by over 0.1 eV, by a median of 0.4 eV (19%) and up to 4.8, and the method says whether this case had those. No search annealed, so a lower form can still be missed, above all in a glass.", "notes": ["The barrier's shift is this form's, and not the defect's in general. In r²SCAN another form, in which no atom has left its site, is as low, within 0.01 eV, and at this cell's density shifts it by −0.01 eV instead of −0.16.", "With a free spin HSE06 makes a false magnet of this electrode (0.30 μB on its average atom), so its values here have no spin."], "conventions": "A formation energy exchanges atoms with fcc Al and hcp Ru. A solid element has its r²SCAN structure and no spin, and a hybrid's energy for a metal is a doubtful zero. Edges and peaks count from the Fermi level, and the near atoms' places from the defect, with z rising through the oxide from interface 1 to 2. The barrier runs from the Fermi level to the oxide's conduction edge. The bands' shift fades towards a far electrode because the two are shorted. The barrier's shift follows that of the bands back to the nearer interface, and a positive one raises the electrode's effective work function.", "the_site_in_the_clean_stack_in_r²SCAN": [{"atom": "Ru75", "bonds_angstrom": ["O 1.95", "Ru 2.56", "Ru 2.58", "Ru 2.58", "Ru 2.66", "Ru 2.71", "Ru 2.73", "Ru 2.74", "Ru 2.76", "Ru 2.77"], "bader_charge": 0.29}], "formation_energy_eV": {"HSE06": -2.25, "LAK": -1.78, "r²SCAN": -1.89, "PBEsol": -1.8}, "shift_of_that_barrier_eV": {"HSE06": -0.18, "LAK": -0.17, "r²SCAN": -0.16, "PBEsol": -0.14}, "agreement_of_the_functionals": {"formation_energy": "the same sign in all, with a spread of 0.47 eV, or 24% of its mean size", "shift_of_the_barrier": "the same sign in all, with a spread of 0.04 eV, or 25% of its mean size"}, "relaxed_structure": {"r²SCAN": {"bonds_angstrom": {"Al216": {"O201": 1.78, "Ru47": 2.59, "Ru58": 2.6, "Ru72": 2.61, "Ru61": 2.62, "Ru46": 2.75, "Ru64": 2.75, "Ru71": 2.84}}, "new_bonds_between_host_atoms_angstrom": {"Ru63–O201": 2.35, "Ru74–O201": 2.36}, "largest_move_of_a_host_atom_angstrom": {"within 5 Å": 1.2, "beyond": 0.12}, "near_atoms_angstrom": {"Al216": [0.0, 0.0, 0.0], "O201": [-0.3, 1.13, 1.34], "Ru47": [-1.15, -0.9, -2.14], "Ru58": [1.48, -0.23, -2.12], "Ru72": [1.86, -1.83, 0.01], "Ru61": [-0.85, -2.47, -0.05], "Ru46": [-0.41, 1.7, -2.12], "Ru64": [-2.72, -0.46, -0.08], "Ru71": [2.7, 0.89, -0.02], "Ru74": [0.73, 2.79, 0.03], "Ru63": [-1.94, 2.15, 0.01], "Al211": [0.42, 1.28, 2.92], "O128": [2.21, 0.9, 2.65], "Ru59": [0.71, -2.82, -2.09], "O103": [-2.21], "Ru50": [1.07, -2.09], "Ru57": [2.2, 2.35, -2.07]}}}, "electrons": {"HSE06": {"bader_charges": {"Al216": 2.09, "O201": -1.58, "Ru47": -0.2, "Ru58": -0.21, "Ru72": -0.15, "Ru61": -0.12, "Ru46": -0.15}, "their_changes_from_the_clean_stack": {"O201": -0.23, "Ru47": -0.25, "Ru58": -0.22, "Ru72": -0.3, "Ru61": -0.33, "Ru46": -0.17}, "shift_of_the_oxide's_bands_eV_by_distance_from_that_interface": {"4 Å": -0.15, "7 Å": -0.12, "10 Å": -0.11, "12 Å": -0.08, "15 Å": -0.05}}, "LAK": {"bader_charges": {"Al216": 2.14, "O201": -1.59, "Ru47": -0.22, "Ru58": -0.22, "Ru72": -0.15, "Ru61": -0.14, "Ru46": -0.16}, "their_changes_from_the_clean_stack": {"O201": -0.22, "Ru47": -0.26, "Ru58": -0.24, "Ru72": -0.31, "Ru61": -0.33, "Ru46": -0.19}, "spin_on_the_near_atoms_muB": 0.63, "shift_of_the_oxide's_bands_eV_by_distance_from_that_interface": {"4 Å": -0.14, "7 Å": -0.11, "10 Å": -0.1, "12 Å": -0.08, "15 Å": -0.05}}, "r²SCAN": {"bader_charges": {"Al216": 2.11, "O201": -1.58, "Ru47": -0.21, "Ru58": -0.22, "Ru72": -0.15, "Ru61": -0.13, "Ru46": -0.16}, "their_changes_from_the_clean_stack": {"O201": -0.23, "Ru47": -0.25, "Ru58": -0.23, "Ru72": -0.3, "Ru61": -0.33, "Ru46": -0.18}, "spin_on_the_near_atoms_muB": 0.0, "shift_of_the_oxide's_bands_eV_by_distance_from_that_interface": {"4 Å": -0.13, "7 Å": -0.1, "10 Å": -0.09, "12 Å": -0.07, "15 Å": -0.04}}, "PBEsol": {"bader_charges": {"Al216": 1.96, "O201": -1.53, "Ru47": -0.19, "Ru58": -0.2, "Ru72": -0.13, "Ru61": -0.1, "Ru46": -0.14}, "their_changes_from_the_clean_stack": {"O201": -0.25, "Ru47": -0.23, "Ru58": -0.21, "Ru72": -0.27, "Ru61": -0.3, "Ru46": -0.16}, "spin_on_the_near_atoms_muB": 0.0, "shift_of_the_oxide's_bands_eV_by_distance_from_that_interface": {"4 Å": -0.12, "7 Å": -0.09, "10 Å": -0.08, "12 Å": -0.06, "15 Å": -0.04}}}, "run_times": ["search of the defect's forms with the learned potential PET-MAD (215 atoms): 201 s on 16 vCPUs (AMD EPYC).", "relaxation with r²SCAN, 4 runs (215 atoms): 51 to 246 s each on 16 vCPUs (AMD EPYC).", "single point with r²SCAN, 4 runs (215 atoms): 232 to 995 s each on 16 vCPUs (AMD EPYC).", "relaxations with a learned potential, and not DFT (215 atoms): 12 s on one shared H100.", "single point with HSE06, 2 runs (215 atoms): 47 to 897 s each on one H200.", "single point with HSE06 (215 atoms): 46 s on one H100.", "single point with LAK, 2 runs (215 atoms): 1,353 to 3,315 s each on 16 vCPUs (AMD EPYC).", "single point with PBEsol, 2 runs (215 atoms): 260 to 522 s each on 16 vCPUs (AMD EPYC, Intel Xeon)."]}